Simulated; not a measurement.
{"material": "amorphous SiO₂/largely crystalline HfO₂ with an oxide layer of 75% Pa and 25% V", "family": "dipole layers between amorphous silica and largely crystalline hafnia", "design": {"dopant": "V", "codopant": "Pa", "share": 75}, "added_cations_1e14_per_cm2": {"Pa": 5.44, "V": 1.81}, "method": "Learned potentials made this structure. NEP89 quenched the two films, and PET-MAD relaxed them, and then, with every mass set to 25 u, melted the middle of the stack at 5000 K, held it at 3200 K for 4.5 ps, cooled it to 1400 K in 9 ps and then to 100 K, and relaxed it. r²SCAN at 500 eV (PAW, Γ point, dipole correction) then relaxed it for up to 12 steps, towards 0.12 eV/Å. Atoms tagged 0 stayed where the potentials put them, and those tagged 2 moved as one body. The undoped stacks' and crystalline oxides' values were calculated beforehand in the DFT code, with the same PAW files. A threshold shift is the vacuum step of a blank, which is the same stack with a layer of HfO₂, less this stack's.", "check_against_measurements": "This method missed its check: for six elements, differences between mean shifts were 0.32 V off, where 0.25 was allowed and predicting no change gives 0.44. That supports a large change's direction, and not its size. The other quantities are unchecked. No measured shift was compared for Pa. No measured shift was compared for V.", "limits": "There is no silicon channel, gate metal or fixed charge, and the layer was put at the interface by hand. The potentials have no explicit long-range electrostatics. PET-MAD's energies favour large dipoles more than r²SCAN's do, so it probably exaggerates differences between layers. The slab's free faces can set its gap. The melt's height is fixed by an assumed volume for each oxide, which the added thickness mostly repeats.", "note": "This is one small glass. Its step scatters from glass to glass by 0.6 to 1.2 V, depending on the layer, so only the mean of many is a prediction. A state's shares are as the DFT code divides it among the atoms, and another division would give other shares.", "zero_of_the_shifts": "The blank only adds HfO₂ to HfO₂, which should shift nothing, yet its vacuum step lies 0.26 ± 0.05 V from that of the stack with no layer, for an unknown cause. So the zero of these shifts is unsure by about that much, and those from the blank were mostly more negative than the measured ones.", "threshold_shift_of_all_cells_V": {"mean": -0.267, "standard_error": 0.06, "cells": 127, "mean_from_the_stack_with_no_layer": -0.001}, "r2SCAN": {"vacuum_step_hafnia_less_silica_eV": -1.021, "slab_gap_eV": 2.092, "highest_filled_state_shares": {"Si": 0.0, "O": 0.96, "Hf": 0.04, "V": 0.0, "Pa": 0.0}, "lowest_empty_state_shares": {"Si": 0.01, "O": 0.26, "Hf": 0.01, "V": 0.61, "Pa": 0.11}, "threshold_shift_V": -1.062, "largest_force_left_eV_per_angstrom": 0.269, "dopants": {"Pa": {"effective_coordination_number": 4.97, "oxygen_bond_angstrom": 2.154, "share_of_its_oxygens_on_Si": 0.41, "share_of_its_oxygens_on_Hf": 0.62}, "V": {"effective_coordination_number": 3.94, "oxygen_bond_angstrom": 1.704, "share_of_its_oxygens_on_Si": 0.25, "share_of_its_oxygens_on_Hf": 0.62}}, "Si_O_Si_bridges": 38, "oxygens_on_one_Si": 20, "O_O_bonds": 0}, "structure_from_the_learned_potentials": {"cell_angstrom": [10.5, 10.5, 30.0], "elements": "Si Si Si O O Si O Si O O O O O Si O Si O Si O O O Si O O Si O O O O O Si Si Si O Si Si O Si O O O O Si O Si O O O O O Si Si O O O Si Si O O O Si O O Si O O O O O O O O Hf O O O Hf O O O O O O O O O O O Hf Hf O O O O Hf O Hf Hf Hf Hf Hf O O O O Hf O Hf O Hf Hf O O O O Hf O O Hf O Hf Hf Hf O O Hf Hf O Hf Hf O O O O Hf O O O O O O O O O O V Pa O O O O Pa O O O O O O O O Pa O V Pa O O O O Pa Pa O O", "tags": "1000001001111010101000100000111111001100000110100011111111101111011010001222122122122221111112211121212112121222112111222112211122122121112212211111111111111111111111111111", "positions_angstrom": [[4.716, 0.006, 12.353], [4.351, 6.326, 8.917], [2.448, 8.462, 8.068], [2.838, 4.144, 6.228], [7.627, 9.33, 5.37], [5.653, 1.527, 7.817], [5.117, 0.778, 9.12], [7.677, 0.293, 6.064], [6.146, 0.677, 6.498], [6.075, 8.43, 16.36], [8.435, 5.986, 12.731], [3.949, 6.362, 10.486], [4.561, 1.618, 12.285], [7.079, 5.138, 6.17], [6.381, 10.442, 12.282], [1.261, 4.443, 6.478], [2.076, 1.014, 13.304], [0.442, 7.311, 6.418], [4.119, 9.79, 11.023], [1.574, 8.473, 6.684], [0.241, 3.421, 5.676], [9.214, 2.897, 5.993], [9.374, 6.73, 19.262], [8.537, 1.519, 5.334], [8.112, 7.9, 6.0], [5.745, 7.101, 8.758], [7.882, 7.853, 7.621], [10.353, 6.924, 7.869], [0.06, 3.116, 10.445], [8.734, 9.567, 12.347], [0.203, 7.297, 9.44], [1.872, 0.726, 14.879], [7.447, 6.35, 11.509], [0.387, 5.848, 10.17], [7.291, 6.694, 8.61], [4.309, 4.074, 6.906], [0.134, 0.481, 11.323], [10.115, 9.442, 11.526], [3.362, 9.729, 8.416], [4.557, 2.524, 7.219], [8.149, 4.062, 5.609], [8.451, 0.153, 7.482], [8.473, 1.536, 8.351], [9.814, 8.373, 10.332], [3.75, 0.156, 9.69], [7.405, 5.312, 7.762], [1.523, 8.237, 9.373], [3.285, 7.091, 7.982], [7.002, 2.208, 8.42], [9.685, 7.836, 5.566], [4.328, 2.007, 15.528], [9.721, 1.833, 11.02], [8.055, 6.317, 9.988], [2.363, 4.042, 10.361], [6.815, 8.521, 13.994], [7.227, 9.079, 12.513], [2.198, 4.576, 18.159], [8.838, 1.202, 9.848], [3.821, 4.553, 12.499], [4.376, 4.826, 8.341], [4.578, 5.842, 11.886], [4.288, 9.673, 13.663], [1.907, 4.081, 16.604], [0.924, 4.363, 9.718], [0.984, 4.418, 8.097], [2.701, 1.283, 10.148], [6.125, 5.419, 11.585], [9.368, 2.627, 7.591], [1.526, 3.419, 19.076], [7.318, 6.586, 5.436], [1.026, 5.926, 5.84], [5.529, 4.662, 5.981], [8.882, 0.333, 18.988], [3.903, 6.5, 22.844], [6.39, 1.254, 24.603], [3.903, 10.0, 22.846], [6.436, 3.194, 20.406], [6.432, 6.501, 22.646], [1.185, 6.496, 22.667], [9.686, 4.27, 18.118], [6.389, 4.752, 24.6], [3.59, 1.246, 24.664], [5.69, 1.33, 14.972], [8.83, 8.248, 24.666], [1.144, 4.747, 24.623], [6.39, 8.257, 24.596], [9.159, 2.993, 22.852], [9.421, 8.095, 14.75], [6.018, 8.736, 18.413], [8.466, 5.102, 14.567], [5.257, 7.898, 20.886], [10.376, 4.746, 20.976], [3.761, 5.089, 18.281], [6.432, 10.007, 22.642], [2.442, 6.498, 24.247], [0.266, 7.852, 16.895], [4.28, 6.363, 20.031], [0.769, 6.524, 20.474], [10.277, 1.245, 23.146], [10.353, 3.083, 16.473], [7.683, 9.998, 24.231], [0.098, 9.867, 18.818], [1.186, 9.998, 22.666], [5.099, 10.499, 18.559], [5.444, 1.272, 21.023], [2.441, 2.996, 24.246], [10.368, 8.278, 21.125], [10.274, 4.745, 23.149], [5.169, 4.796, 20.95], [7.682, 6.498, 24.233], [2.441, 9.998, 24.247], [9.159, 9.996, 22.85], [6.275, 6.614, 18.754], [2.756, 0.516, 20.045], [6.434, 2.996, 22.644], [10.138, 3.104, 19.807], [6.724, 3.928, 18.446], [7.872, 6.02, 16.273], [7.682, 2.995, 24.233], [3.59, 8.248, 24.663], [5.021, 4.75, 23.127], [4.773, 8.062, 14.695], [1.086, 9.978, 20.547], [1.187, 2.992, 22.664], [3.905, 2.999, 22.848], [9.738, 6.138, 17.372], [7.908, 9.192, 15.638], [6.741, 4.068, 14.21], [5.02, 8.251, 23.125], [5.022, 1.25, 23.126], [4.091, 7.881, 18.398], [1.146, 8.249, 24.624], [8.828, 4.745, 24.664], [2.548, 5.767, 20.564], [10.275, 8.248, 23.149], [0.786, 1.713, 15.474], [7.578, 8.878, 19.825], [10.401, 1.178, 20.772], [1.146, 1.249, 24.624], [8.832, 1.244, 24.665], [1.303, 6.007, 18.277], [9.16, 6.497, 22.854], [3.589, 4.749, 24.662], [1.274, 9.692, 15.082], [10.233, 5.103, 15.617], [0.553, 8.313, 14.259], [2.129, 8.336, 17.644], [7.726, 4.878, 20.711], [7.829, 9.912, 17.516], [4.84, 3.045, 16.638], [9.788, 1.782, 17.965], [5.752, 4.912, 17.081], [6.873, 7.887, 11.524], [3.213, 8.137, 15.919], [3.566, 2.966, 14.459], [3.226, 0.827, 15.83], [4.385, 6.906, 13.103], [8.816, 2.275, 12.277], [8.801, 3.099, 15.165], [1.954, 8.236, 19.753], [7.616, 6.868, 20.595], [8.205, 0.365, 14.735], [4.366, 1.074, 19.698], [7.296, 2.048, 13.821], [0.648, 8.735, 12.58], [1.419, 6.898, 14.329], [1.395, 3.975, 13.336], [4.581, 2.63, 19.202], [2.594, 2.578, 11.917], [2.697, 4.918, 14.52], [8.106, 2.065, 19.948], [4.516, 5.816, 15.537]]}, "structure_after_r2SCAN": {"cell_angstrom": [10.5, 10.5, 30.0], "elements": "Si Si Si O O Si O Si O O O O O Si O Si O Si O O O Si O O Si O O O O O Si Si Si O Si Si O Si O O O O Si O Si O O O O O Si Si O O O Si Si O O O Si O O Si O O O O O O O O Hf O O O Hf O O O O O O O O O O O Hf Hf O O O O Hf O Hf Hf Hf Hf Hf O O O O Hf O Hf O Hf Hf O O O O Hf O O Hf O Hf Hf Hf O O Hf Hf O Hf Hf O O O O Hf O O O O O O O O O O V Pa O O O O Pa O O O O O O O O Pa O V Pa O O O O Pa Pa O O", "tags": "1000001001111010101000100000111111001100000110100011111111101111011010001222122122122221111112211121212112121222112111222112211122122121112212211111111111111111111111111111", "positions_angstrom": [[4.869, -0.027, 12.315], [4.351, 6.326, 8.917], [2.448, 8.462, 8.068], [2.838, 4.144, 6.228], [7.627, 9.33, 5.37], [5.653, 1.527, 7.817], [5.147, 0.756, 9.11], [7.677, 0.293, 6.064], [6.146, 0.677, 6.498], [6.2, 8.47, 16.398], [8.551, 5.903, 12.694], [3.974, 6.406, 10.485], [4.575, 1.555, 12.203], [7.079, 5.138, 6.17], [6.523, 10.443, 12.301], [1.261, 4.443, 6.478], [2.061, 1.136, 13.279], [0.442, 7.311, 6.418], [4.25, 9.737, 10.997], [1.574, 8.473, 6.684], [0.241, 3.421, 5.676], [9.214, 2.897, 5.993], [9.64, 6.779, 19.294], [8.537, 1.519, 5.334], [8.112, 7.9, 6.0], [5.745, 7.101, 8.758], [7.882, 7.853, 7.621], [10.353, 6.924, 7.869], [0.071, 3.135, 10.445], [8.896, 9.638, 12.408], [0.209, 7.292, 9.44], [2.038, 0.79, 14.851], [7.562, 6.366, 11.501], [0.41, 5.851, 10.176], [7.291, 6.694, 8.61], [4.309, 4.074, 6.906], [0.225, 0.489, 11.215], [10.227, 9.462, 11.503], [3.362, 9.729, 8.416], [4.557, 2.524, 7.219], [8.149, 4.062, 5.609], [8.451, 0.153, 7.482], [8.473, 1.536, 8.351], [9.834, 8.361, 10.358], [3.796, 0.122, 9.7], [7.405, 5.312, 7.762], [1.526, 8.235, 9.371], [3.285, 7.091, 7.982], [7.002, 2.208, 8.42], [9.685, 7.836, 5.566], [4.503, 2.105, 15.35], [9.778, 1.82, 10.995], [8.104, 6.323, 9.964], [2.381, 4.036, 10.325], [7.001, 8.517, 14.046], [7.394, 9.114, 12.571], [2.403, 4.737, 18.064], [8.828, 1.232, 9.856], [3.932, 4.57, 12.392], [4.376, 4.826, 8.341], [4.666, 5.902, 11.85], [4.44, 9.659, 13.64], [2.243, 4.328, 16.448], [0.938, 4.366, 9.713], [0.984, 4.418, 8.097], [2.758, 1.253, 10.181], [6.209, 5.481, 11.578], [9.368, 2.627, 7.591], [1.439, 3.561, 18.657], [7.318, 6.586, 5.436], [1.026, 5.926, 5.84], [5.529, 4.662, 5.981], [9.25, 0.457, 18.856], [4.17, 6.624, 22.744], [6.657, 1.378, 24.503], [4.17, 10.123, 22.746], [6.596, 3.2, 20.262], [6.7, 6.624, 22.546], [1.453, 6.62, 22.567], [9.643, 4.436, 17.994], [6.656, 4.875, 24.5], [3.858, 1.37, 24.564], [5.9, 1.516, 14.756], [9.097, 8.372, 24.566], [1.412, 4.87, 24.523], [6.657, 8.38, 24.496], [9.427, 3.117, 22.752], [9.653, 8.064, 14.485], [6.182, 8.724, 18.516], [8.792, 5.294, 14.605], [5.366, 8.03, 20.715], [10.66, 4.864, 20.906], [3.99, 5.128, 18.21], [6.699, 10.131, 22.542], [2.709, 6.621, 24.147], [0.414, 8.039, 16.75], [4.448, 6.446, 19.907], [1.039, 6.64, 20.415], [10.544, 1.369, 23.046], [10.801, 3.297, 16.565], [7.95, 10.122, 24.131], [0.533, 10.013, 18.611], [1.454, 10.122, 22.566], [5.312, 10.541, 18.49], [5.656, 1.34, 20.922], [2.709, 3.12, 24.146], [10.651, 8.431, 21.028], [10.542, 4.869, 23.049], [5.615, 4.996, 20.813], [7.95, 6.622, 24.133], [2.709, 10.121, 24.147], [9.426, 10.12, 22.75], [6.491, 6.59, 18.684], [2.981, 0.622, 19.969], [6.702, 3.12, 22.544], [9.92, 3.392, 19.721], [6.855, 3.904, 18.274], [8.253, 6.593, 16.156], [7.95, 3.118, 24.132], [3.857, 8.371, 24.563], [5.288, 4.874, 23.027], [4.942, 8.082, 14.718], [1.31, 10.099, 20.479], [1.454, 3.115, 22.564], [4.172, 3.122, 22.748], [9.976, 6.36, 17.359], [8.116, 8.891, 15.788], [7.124, 4.241, 14.92], [5.287, 8.375, 23.025], [5.29, 1.373, 23.026], [4.27, 7.891, 18.289], [1.413, 8.372, 24.524], [9.096, 4.868, 24.564], [2.761, 5.704, 20.421], [10.543, 8.371, 23.049], [1.088, 1.768, 15.669], [7.723, 8.599, 19.939], [10.521, 1.217, 20.6], [1.414, 1.373, 24.524], [9.1, 1.368, 24.565], [1.538, 6.19, 18.169], [9.427, 6.621, 22.754], [3.856, 4.873, 24.562], [1.429, 9.775, 15.028], [10.508, 5.271, 15.675], [0.774, 8.364, 14.169], [2.301, 8.537, 17.587], [8.203, 4.554, 20.429], [8.123, 9.689, 17.66], [4.937, 3.098, 16.528], [9.873, 1.929, 17.818], [5.932, 4.924, 16.916], [7.059, 7.913, 11.58], [3.334, 8.226, 15.872], [3.708, 3.05, 14.303], [3.485, 0.861, 15.66], [4.468, 6.912, 13.103], [8.927, 2.19, 12.323], [9.36, 3.201, 14.988], [2.231, 8.332, 19.7], [7.803, 6.668, 20.502], [8.384, 0.249, 15.044], [4.571, 1.132, 19.603], [7.825, 2.017, 14.16], [0.86, 8.817, 12.493], [1.65, 6.943, 14.186], [1.552, 4.067, 13.294], [4.759, 2.702, 19.124], [2.748, 2.617, 11.884], [2.879, 5.058, 14.382], [8.21, 2.024, 19.816], [4.699, 5.912, 15.47]]}, "run_times": ["melt and quench of 2 cells with the learned potential PET-MAD, 64 runs (172 atoms): 1,989 to 6,439 s each on 4 vCPUs (AMD EPYC, Intel Xeon).", "r²SCAN relaxation, 128 runs (172 atoms): 423 to 2,079 s each on 16 vCPUs (AMD EPYC, Intel Xeon).", "HSE06 single point, 4 runs (172 atoms): 623 to 1,666 s each on 16 vCPUs (AMD EPYC, Intel Xeon)."]}